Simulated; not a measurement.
{"formula": "H2SO4", "space_group": "C2/c", "property": "refractive index and optical absorption", "method": {"name": "r²SCAN+rVV10 by independent particles, moved to HSE06's gap, without excitons, local fields, phonons or spin–orbit coupling", "program": "dft", "known_error": "In our tests on three crystals of molecules or rare-gas atoms the refractive index was 6 to 9% too high, partly because their relaxed cells are denser than the measured ones."}, "notes": ["Local fields, which are strong in a molecule or a molecular ion, would lower the index most along its bonds, and can halve the birefringence.", "The onsets rest on HSE06's gap, which is too narrow in such crystals, and leave out excitons, which lower a real edge and so take back much of that error, or reverse it. In our two tests, that gap lay 0.3 and 0.4 eV above the measured edge of absorption.", "The remaining notes are on the crystal's structure and ground state.", "In a crystal of molecules, the gap in r²SCAN+rVV10 was typically 35 to 45% narrower than by G₀W₀ in our tests."], "structure": {"cell": {"a": 8.152, "b": 4.539, "c": 8.455, "beta": 111.9}, "sites": [["H", "8f", 0.1262, 0.1499, 0.132], ["S", "4e", 0, 0.4355, 0.25], ["O", "8f", 0.0049, 0.2284, 0.1066], ["O", "8f", 0.1611, 0.4011, 0.8209]], "relaxed_in": "r²SCAN+rVV10", "starting_structure": "a calculated one from the Materials Project"}, "values": {"refractive_index_at_long_wavelengths": 1.54, "electronic_permittivity": 2.36, "refractive_index_at_589_nm": 1.55, "refractive_index_at_589_nm_by_polarisation": {"along c": 1.5, "along b": 1.52, "perpendicular to the bc plane": 1.61}, "birefringence_at_long_wavelengths": 0.105, "birefringence_at_589_nm": 0.108, "abbe_number": 91, "onset_of_direct_absorption_at_1_per_μm_eV": 9.43, "onset_above_band_gap_eV": 1.06, "onset_of_direct_absorption_at_10_per_μm_eV": 10.16, "direct_absorption_at_589_nm_per_μm": 0, "efficiency_of_an_ideal_solar_cell_0.5_μm_thick_by_direct_absorption_percent": 0.0}, "ground_state": {"method": "r²SCAN+rVV10", "program": "dft", "energy_above_hull_meV_per_atom": 0, "magnetic_order": "none"}, "notes_on_the_results": {"notes": ["Every transition is moved up by 1.41 eV, which makes the least direct gap 8.73 eV, as in HSE06. The band gap in HSE06 is 8.37 eV, and without phonons nothing is absorbed between the two.", "The transition across r²SCAN+rVV10's least direct gap, at Γ, is forbidden or nearly so: its Kane energy 2|p|²/m is under 0.01 eV. The first transition at that point whose mean Kane energy is 1 eV or more lies 1.11 eV higher.", "Direct absorption that is under 1 per μm, but can still matter in a thick piece, begins at the least direct gap of 8.73 eV.", "Some polarisation reaches 1 per μm at 9.38 eV, and at 9.63 eV all of them do, a spread of 0.25 eV. The first polarisation lies at 4° from a and the last nearly perpendicular to the ab plane, 88° apart.", "Up to 16 eV, the mean ε₂, smoothed by 0.1 eV, has a peak of 4.6 at 12.1 eV."]}, "run_times": {"this_property": ["HSE06 single point with band energies (14 atoms, 32 k-points, bands at 1 k-point): 9 s on 16 vCPUs (Intel Xeon).", "r²SCAN+rVV10 single point with independent-particle optics (14 atoms, 108 k-points, 72 bands, k·p interpolation between the k-points): 27 s on 4 vCPUs (Intel Xeon).", "r²SCAN+rVV10 single point with independent-particle optics (14 atoms, 108 k-points, 1 k-point for the optics, 28 empty bands): 16 s on 4 vCPUs (Intel Xeon).", "Together these used 5.3 vCPU-minutes."]}}